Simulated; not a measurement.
{"material": "amorphous SiO₂/largely crystalline HfO₂ with an oxide layer of 75% Sc and 25% V", "family": "dipole layers between amorphous silica and largely crystalline hafnia", "design": {"dopant": "V", "codopant": "Sc", "share": 75}, "added_cations_1e14_per_cm2": {"Sc": 5.44, "V": 1.81}, "method": "Learned potentials made this structure. NEP89 quenched the two films, and PET-MAD relaxed them, and then, with every mass set to 25 u, melted the middle of the stack at 5000 K, held it at 3200 K for 4.5 ps, cooled it to 1400 K in 9 ps and then to 100 K, and relaxed it. r²SCAN at 500 eV (PAW, Γ point, dipole correction) then relaxed it for up to 12 steps, towards 0.12 eV/Å. Atoms tagged 0 stayed where the potentials put them, and those tagged 2 moved as one body. The undoped stacks' and crystalline oxides' values were calculated beforehand in the DFT code, with the same PAW files. A threshold shift is the vacuum step of a blank, which is the same stack with a layer of HfO₂, less this stack's.", "check_against_measurements": "This method missed its check: for six elements, differences between mean shifts were 0.32 V off, where 0.25 was allowed and predicting no change gives 0.44. That supports a large change's direction, and not its size. The other quantities are unchecked. Measured with Sc alone, in other stacks: −0.05 V for a whole film of its oxide, with fixed charge taken out (Adachi et al., ECS Transactions 11(4), 157, 2007). No measured shift was compared for V.", "limits": "There is no silicon channel, gate metal or fixed charge, and the layer was put at the interface by hand. The potentials have no explicit long-range electrostatics. PET-MAD's energies favour large dipoles more than r²SCAN's do, so it probably exaggerates differences between layers. The slab's free faces can set its gap. The melt's height is fixed by an assumed volume for each oxide, which the added thickness mostly repeats.", "note": "This is one small glass. Its step scatters from glass to glass by 0.6 to 1.2 V, depending on the layer, so only the mean of many is a prediction. A state's shares are as the DFT code divides it among the atoms, and another division would give other shares.", "zero_of_the_shifts": "The blank only adds HfO₂ to HfO₂, which should shift nothing, yet its vacuum step lies 0.26 ± 0.05 V from that of the stack with no layer, for an unknown cause. So the zero of these shifts is unsure by about that much, and those from the blank were mostly more negative than the measured ones. This layer's mean shift is negative from the blank and positive from the stack with no layer, so the calculation doesn't show which way it moves a threshold.", "threshold_shift_of_all_cells_V": {"mean": -0.195, "standard_error": 0.083, "cells": 126, "mean_from_the_stack_with_no_layer": 0.074}, "r2SCAN": {"vacuum_step_hafnia_less_silica_eV": -1.175, "slab_gap_eV": 3.373, "highest_filled_state_shares": {"O": 0.95, "Si": 0.0, "Hf": 0.05, "V": 0.0, "Sc": 0.0}, "lowest_empty_state_shares": {"O": 0.27, "Si": 0.01, "Hf": 0.02, "V": 0.67, "Sc": 0.03}, "threshold_shift_V": -0.52, "largest_force_left_eV_per_angstrom": 0.061, "dopants": {"Sc": {"effective_coordination_number": 4.25, "oxygen_bond_angstrom": 2.044, "share_of_its_oxygens_on_Si": 0.62, "share_of_its_oxygens_on_Hf": 0.33}, "V": {"effective_coordination_number": 3.63, "oxygen_bond_angstrom": 1.702, "share_of_its_oxygens_on_Si": 0.5, "share_of_its_oxygens_on_Hf": 0.25}}, "Si_O_Si_bridges": 40, "oxygens_on_one_Si": 16, "O_O_bonds": 0}, "structure_from_the_learned_potentials": {"cell_angstrom": [10.5, 10.5, 29.0], "elements": "O O O O O Si Si O O O O O O O Si O O Si O O O Si Si Si Si O O Si O O O Si O Si O O O O O O O Si O O O Si O Si O O Si Si O O Si O Si O O Si Si O O O Si O Si O O Si O Si O O O O Hf Hf O Hf Hf O O O O O O O O Hf O O Hf Hf O Hf O Hf Hf O O O Hf O Hf Hf O Hf O Hf O O O O Hf O Hf Hf O Hf O Hf O Hf O O O O O O O O O O O O O O O Hf Hf Hf O O V O Sc Sc Sc O O O O Sc V O O O Sc O O O O Sc O O", "tags": "0001000011000001111000010111010011111001001001101011111011010011100111102112122122111112222121222111112112221121221212221112111222121122212121121111111111111111111111", "positions_angstrom": [[8.595, 2.858, 5.18], [7.49, 2.323, 7.49], [4.572, 2.184, 7.774], [7.112, 8.156, 10.283], [8.938, 7.068, 8.431], [7.246, 3.088, 6.081], [4.482, 1.883, 6.185], [7.182, 4.684, 6.363], [7.183, 1.425, 14.166], [2.703, 1.153, 9.333], [0.291, 10.341, 7.844], [3.583, 8.041, 5.728], [9.866, 8.601, 6.138], [5.073, 6.066, 6.292], [10.054, 2.414, 5.782], [10.064, 4.851, 11.572], [4.429, 4.537, 12.135], [4.281, 1.66, 9.295], [2.05, 5.526, 11.946], [5.875, 2.416, 5.501], [7.478, 7.368, 6.33], [3.532, 6.531, 6.332], [8.811, 2.454, 8.412], [1.648, 9.218, 15.33], [6.568, 6.095, 6.866], [8.818, 3.637, 9.495], [2.23, 9.034, 10.182], [2.002, 4.888, 15.683], [2.935, 6.519, 7.852], [4.114, 7.05, 11.425], [10.207, 0.818, 5.444], [3.209, 9.513, 6.316], [3.162, 1.989, 12.41], [0.872, 9.01, 11.127], [8.844, 10.128, 15.921], [4.526, 0.808, 14.936], [8.934, 1.119, 9.294], [2.65, 5.409, 5.518], [6.499, 6.269, 8.488], [4.883, 2.499, 10.541], [4.184, 0.282, 5.94], [2.167, 3.931, 6.059], [1.005, 5.746, 9.553], [8.343, 9.506, 7.957], [10.048, 2.59, 7.392], [7.63, 6.824, 9.533], [5.359, 2.896, 13.462], [9.527, 10.202, 8.854], [7.832, 5.648, 10.662], [0.786, 3.398, 5.356], [3.541, 5.58, 11.296], [5.723, 1.892, 14.733], [10.124, 9.557, 10.218], [4.727, 0.009, 9.598], [0.696, 5.918, 11.152], [2.064, 4.099, 7.694], [3.076, 10.046, 9.312], [1.087, 0.187, 14.868], [1.741, 9.798, 5.72], [8.663, 4.277, 10.979], [8.673, 8.107, 7.162], [3.147, 9.31, 7.918], [0.403, 7.478, 11.469], [7.206, 0.644, 11.644], [7.957, 1.597, 12.693], [3.262, 2.797, 5.654], [2.335, 5.307, 8.764], [2.172, 9.47, 16.848], [8.097, 3.142, 12.042], [4.412, 2.916, 12.097], [9.4, 0.999, 13.19], [0.245, 10.005, 6.254], [3.94, 2.77, 23.754], [5.242, 2.706, 20.026], [7.507, 4.616, 18.085], [1.498, 2.77, 23.814], [9.069, 1.178, 19.598], [2.648, 4.519, 23.388], [9.148, 8.019, 21.8], [1.047, 9.626, 18.619], [0.059, 6.268, 22.29], [9.188, 9.774, 23.75], [4.79, 6.28, 20.026], [2.871, 2.412, 19.154], [10.201, 8.172, 18.194], [5.168, 9.696, 20.235], [1.937, 6.18, 16.664], [9.188, 2.773, 23.752], [6.746, 2.771, 23.807], [2.647, 1.019, 23.387], [6.428, 1.022, 21.989], [7.941, 9.9, 19.333], [7.894, 4.521, 23.381], [3.798, 4.305, 19.663], [1.498, 9.767, 23.813], [0.061, 2.771, 22.284], [9.15, 1.027, 21.796], [1.087, 2.986, 18.323], [4.256, 0.909, 19.621], [7.872, 1.431, 17.778], [10.182, 4.463, 18.209], [2.0, 7.698, 19.143], [2.647, 8.018, 23.39], [5.276, 0.524, 17.828], [0.753, 6.301, 18.259], [5.309, 6.271, 22.28], [6.423, 4.522, 21.99], [7.894, 8.02, 23.382], [5.721, 6.807, 13.953], [6.507, 2.954, 18.103], [3.9, 1.022, 21.802], [2.012, 4.836, 19.112], [6.747, 6.272, 23.805], [3.94, 9.774, 23.759], [8.79, 8.041, 19.636], [3.899, 8.025, 21.803], [3.848, 8.16, 19.667], [7.897, 1.022, 23.379], [1.176, 1.02, 21.998], [0.063, 9.769, 22.283], [10.161, 6.308, 20.122], [8.837, 4.594, 19.691], [2.781, 10.069, 19.484], [5.31, 2.771, 22.281], [7.597, 6.385, 19.822], [7.528, 7.927, 17.714], [10.382, 2.798, 20.158], [1.174, 4.522, 22.002], [1.5, 6.268, 23.82], [3.943, 6.271, 23.756], [10.303, 9.793, 20.22], [6.748, 9.772, 23.808], [4.772, 7.994, 17.921], [0.572, 8.098, 14.987], [9.145, 4.527, 21.797], [3.896, 4.525, 21.8], [9.188, 6.27, 23.761], [7.825, 2.801, 19.831], [1.176, 8.015, 22.001], [7.328, 10.008, 17.341], [5.309, 9.772, 22.284], [6.176, 6.332, 18.254], [4.645, 9.648, 12.414], [6.425, 8.022, 21.991], [10.182, 6.552, 15.076], [6.165, 9.225, 15.81], [6.113, 9.696, 11.005], [4.283, 7.873, 13.18], [7.08, 7.437, 15.351], [8.724, 6.787, 14.264], [6.203, 5.955, 16.248], [1.767, 3.519, 16.52], [0.242, 1.033, 18.27], [4.367, 9.731, 16.414], [9.807, 0.732, 14.924], [4.972, 4.502, 18.114], [9.7, 6.339, 16.619], [3.479, 4.91, 9.816], [5.297, 4.902, 14.784], [5.925, 2.938, 15.974], [3.416, 4.923, 14.905], [1.424, 9.81, 12.394], [0.721, 5.189, 14.633], [3.007, 0.229, 13.234], [9.794, 2.14, 15.623], [3.112, 8.962, 14.609]]}, "structure_after_r2SCAN": {"cell_angstrom": [10.5, 10.5, 29.0], "elements": "O O O O O Si Si O O O O O O O Si O O Si O O O Si Si Si Si O O Si O O O Si O Si O O O O O O O Si O O O Si O Si O O Si Si O O Si O Si O O Si Si O O O Si O Si O O Si O Si O O O O Hf Hf O Hf Hf O O O O O O O O Hf O O Hf Hf O Hf O Hf Hf O O O Hf O Hf Hf O Hf O Hf O O O O Hf O Hf Hf O Hf O Hf O Hf O O O O O O O O O O O O O O O Hf Hf Hf O O V O Sc Sc Sc O O O O Sc V O O O Sc O O O O Sc O O", "tags": "0001000011000001111000010111010011111001001001101011111011010011100111102112122122111112222121222111112112221121221212221112111222121122212121121111111111111111111111", "positions_angstrom": [[8.595, 2.858, 5.18], [7.49, 2.323, 7.49], [4.572, 2.184, 7.774], [7.143, 8.159, 10.262], [8.938, 7.068, 8.431], [7.246, 3.088, 6.081], [4.482, 1.883, 6.185], [7.182, 4.684, 6.363], [7.248, 1.388, 14.07], [2.706, 1.151, 9.353], [0.291, 10.341, 7.844], [3.583, 8.041, 5.728], [9.866, 8.601, 6.138], [5.073, 6.066, 6.292], [10.054, 2.414, 5.782], [10.084, 4.867, 11.55], [4.52, 4.561, 12.067], [4.283, 1.653, 9.278], [2.09, 5.489, 11.914], [5.875, 2.416, 5.501], [7.478, 7.368, 6.33], [3.532, 6.531, 6.332], [8.811, 2.454, 8.412], [1.753, 9.185, 15.167], [6.568, 6.095, 6.866], [8.83, 3.654, 9.473], [2.23, 9.012, 10.15], [2.149, 4.852, 15.476], [2.935, 6.519, 7.852], [4.104, 7.057, 11.337], [10.207, 0.818, 5.444], [3.209, 9.513, 6.316], [3.196, 2.057, 12.352], [0.884, 9.011, 11.106], [8.976, 10.099, 15.736], [4.587, 0.812, 14.807], [8.942, 1.121, 9.295], [2.65, 5.409, 5.518], [6.499, 6.269, 8.488], [4.932, 2.499, 10.487], [4.184, 0.282, 5.94], [2.167, 3.931, 6.059], [1.015, 5.771, 9.548], [8.343, 9.506, 7.957], [10.048, 2.59, 7.392], [7.64, 6.818, 9.524], [5.459, 2.886, 13.345], [9.527, 10.202, 8.854], [7.839, 5.653, 10.656], [0.786, 3.398, 5.356], [3.57, 5.572, 11.255], [5.794, 1.881, 14.618], [10.117, 9.53, 10.207], [4.736, 0.011, 9.54], [0.732, 5.921, 11.151], [2.064, 4.099, 7.694], [3.077, 10.044, 9.308], [1.216, 0.183, 14.76], [1.741, 9.798, 5.72], [8.688, 4.293, 10.957], [8.673, 8.107, 7.162], [3.147, 9.31, 7.918], [0.456, 7.479, 11.495], [7.265, 0.679, 11.543], [8.021, 1.601, 12.612], [3.262, 2.797, 5.654], [2.335, 5.307, 8.764], [2.302, 9.4, 16.677], [8.128, 3.162, 12.016], [4.472, 2.94, 12.028], [9.476, 1.006, 13.073], [0.245, 10.005, 6.254], [4.086, 2.759, 23.537], [5.398, 2.694, 19.814], [7.668, 4.598, 17.88], [1.644, 2.758, 23.598], [9.222, 1.164, 19.383], [2.794, 4.507, 23.172], [9.294, 8.007, 21.583], [1.195, 9.605, 18.435], [0.205, 6.257, 22.073], [9.334, 9.762, 23.534], [4.951, 6.269, 19.817], [3.031, 2.401, 18.94], [10.354, 8.159, 17.978], [5.321, 9.684, 20.018], [2.09, 6.146, 16.456], [9.334, 2.762, 23.536], [6.892, 2.76, 23.59], [2.792, 1.007, 23.171], [6.573, 1.01, 21.772], [8.094, 9.888, 19.125], [8.04, 4.509, 23.165], [3.953, 4.293, 19.451], [1.644, 9.756, 23.596], [0.207, 2.759, 22.067], [9.296, 1.016, 21.58], [1.248, 2.962, 18.113], [4.403, 0.895, 19.414], [8.012, 1.414, 17.585], [10.347, 4.441, 17.993], [2.148, 7.686, 18.962], [2.793, 8.006, 23.173], [5.42, 0.487, 17.623], [0.923, 6.287, 18.058], [5.455, 6.26, 22.063], [6.569, 4.51, 21.774], [8.04, 8.008, 23.165], [5.842, 6.828, 13.78], [6.661, 2.948, 17.928], [4.046, 1.01, 21.586], [2.165, 4.813, 18.908], [6.893, 6.26, 23.589], [4.086, 9.762, 23.543], [8.941, 8.027, 19.415], [4.044, 8.013, 21.586], [4.004, 8.146, 19.459], [8.043, 1.01, 23.163], [1.322, 1.008, 21.782], [0.208, 9.757, 22.067], [10.314, 6.295, 19.902], [9.004, 4.581, 19.474], [2.944, 10.054, 19.264], [5.456, 2.759, 22.064], [7.754, 6.371, 19.606], [7.662, 7.925, 17.505], [10.537, 2.788, 19.938], [1.32, 4.51, 21.786], [1.646, 6.257, 23.604], [4.089, 6.26, 23.54], [10.442, 9.778, 20.011], [6.894, 9.76, 23.591], [4.908, 7.974, 17.704], [0.683, 8.068, 14.806], [9.291, 4.515, 21.581], [4.042, 4.513, 21.583], [9.334, 6.259, 23.545], [7.986, 2.789, 19.633], [1.321, 8.004, 21.784], [7.435, 10.005, 17.154], [5.455, 9.76, 22.068], [6.334, 6.311, 18.046], [4.699, 9.7, 12.281], [6.571, 8.01, 21.774], [10.308, 6.507, 14.891], [6.283, 9.216, 15.604], [6.174, 9.742, 10.903], [4.393, 7.908, 13.054], [7.223, 7.437, 15.152], [8.858, 6.74, 14.071], [6.38, 5.929, 16.04], [1.936, 3.478, 16.308], [0.4, 1.011, 18.07], [4.49, 9.69, 16.248], [9.937, 0.719, 14.784], [5.134, 4.501, 17.916], [9.834, 6.319, 16.437], [3.482, 4.871, 9.792], [5.445, 4.911, 14.572], [6.023, 2.936, 15.834], [3.557, 4.913, 14.691], [1.446, 9.872, 12.323], [0.854, 5.149, 14.447], [3.062, 0.274, 13.133], [9.907, 2.118, 15.503], [3.211, 8.956, 14.434]]}, "run_times": ["melt and quench of 2 cells with the learned potential PET-MAD, 64 runs (166 atoms): 2,687 to 6,491 s each on 4 vCPUs (AMD EPYC, Intel Xeon).", "r²SCAN relaxation, 128 runs (166 atoms): 112 to 1,077 s each on 16 vCPUs (AMD EPYC, Intel Xeon).", "HSE06 single point, 4 runs (166 atoms): 555 to 1,062 s each on 16 vCPUs (AMD EPYC, Intel Xeon)."]}